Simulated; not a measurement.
{"formula": "Zr4NiPd", "space_group": "Cmmm", "property": "orbital make-up of the electronic states", "method": {"name": "r²SCAN, with Löwdin's projections of the states", "program": "our DFT code", "known_error": "In our tests on 61 crystals, our DFT code and VASP agreed within 0.05 eV on a centre and 1 point on a share nine times in ten, but another choice of orbitals often changes a share by 10 to 60% of itself, and typically moves a centre by 0.1 eV, or by 0.3 for an early metal's d and 0.7 for a metal's p."}, "notes": ["Our DFT code projects the states on free atoms' orbitals, made orthogonal by Löwdin's method, and our own script averages over energy, so counts and shares are approximate.", "A shell's centre is the mean energy of the middle 80% of its filled states, over all its element's atoms, and its marks are the means around their 10% and 90% points. Its count includes its share of the bonds, so a formally empty shell has one too.", "Energies are from the Fermi level, and states are counted down to −12 eV, or −17 for Zr 4d. A shell may have gaps between its marks, so its centre is a mean and needn't be a level. Weight in a distant band can pull a mark far out, and the centre too.", "Densities of states are of both spins, and are converged to about 5%, except beside narrow peaks and in dips. Those at the Fermi level are averaged over about 0.1 eV, so beside a steep edge they take in its tail.", "The rest of the states lies in shells that aren't named, such as most elements' outer s, or in no orbital, as between the atoms. Most metals' empty p shells aren't projected on, so their neighbours' counts and shares take in part of that weight."], "caution": "The crystal's structure or ground state is in some doubt; see the notes after the results.", "structure": {"cell": {"a": 4.649, "b": 10.728, "c": 4.648}, "sites": [["Zr", "4i", 0, 0.3457, 0], ["Zr", "4j", 0, 0.1535, 0.5], ["Ni", "2a", 0, 0, 0], ["Pd", "2c", 0.5, 0, 0.5]], "relaxed_in": "r²SCAN", "starting_structure": "a calculated one from the Open Quantum Materials Database"}, "values": {"filled_shells": {"Zr 4d": {"electrons_per_atom": 3.1, "centre_eV": -1.7, "lower_mark_eV": -4.0, "upper_mark_eV": -0.4}, "Ni 3d": {"electrons_per_atom": 8.8, "centre_eV": -1.99, "lower_mark_eV": -2.7, "upper_mark_eV": -0.9}, "Pd 4d": {"electrons_per_atom": 9.2, "centre_eV": -4.04, "lower_mark_eV": -4.5, "upper_mark_eV": -2.4}}, "states_at_the_fermi_level_per_eV_per_atom": 0.69, "mean_states_per_eV_per_atom_in_ranges_from_the_fermi_level": {"−1.5 to 0 eV": 1.11, "−0.3 to 0 eV": 0.79, "0 to 0.3 eV": 0.74, "0 to 1.5 eV": 0.96}, "shares_at_the_fermi_level_percent": {"Zr 4d": 66, "Ni 3d": 14, "Pd 4d": 6, "the rest": 15}, "states_at_the_fermi_level_per_eV_per_atom_of_its_element": {"Zr 4d": 0.68, "Ni 3d": 0.56, "Pd 4d": 0.24}}, "ground_state": {"method": "r²SCAN", "program": "our DFT code", "energy_above_hull_meV_per_atom": 52, "magnetic_order": "none"}, "notes_on_the_results": {"notes": ["Within 1.5 eV of the Fermi level the density of states, per eV and atom and averaged over about 0.1 eV, is highest (2.02) at −0.80 eV. It stays above half of that from −1.03 to −0.53 eV. Within 1.5 eV of the Fermi level it is lowest (0.44) at +0.40 eV.", "The remaining notes are on the crystal's structure and ground state.", "Another structure of this formula, one from Alexandria in space group P4/mcc, lies 47 meV per atom below the crystal."]}, "run_times": {"this_property": ["Our DFT code, r²SCAN single point with density of states (6 atoms, 8×8×8 k-mesh, 3,584-point k-mesh for the density of states): 11 s on 16 vCPUs (AMD EPYC)."]}}